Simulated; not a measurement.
{"formula": "Hf2N2S", "space_group": "Immm", "property": "point defect", "of": {"defect": "interstitial H"}, "method": {"name": "r²SCAN supercell at one k-point, searched from several starting structures in PBEsol, corrected for its size, and set against HSE06's band edges", "program": "VASP 6.6.1, with our DFT code for the band edges and the permittivity, and pydefect 0.10.1 for the correction", "known_error": "Hydrogen's levels were 0.07 eV from measured ones on average in eight semiconductors, though in wide gaps it came out deep where a shallow state is also seen; formation energies were 0.5 eV off for Schottky and Frenkel pairs, nearly all in halides, and a like calculation of neutral oxygen vacancies was 0.8 eV off."}, "notes": ["Charges from +1 to −1 were calculated, in a supercell of 60 atoms whose images lie 10.7 Å apart. There, at one mean-value k-point, away from Γ, VASP relaxed eleven defect structures with PBEsol, and then, with r²SCAN, the best at each charge that the defect held. A relaxation stops, often at its first step in the second functional, once it is predicted to gain under 4 meV more in the first or 8 meV in the second, and that gain is counted. One that runs out of steps may have up to 50 meV left. The size correction (after Kumagai and Oba) uses a static permittivity of 11 to 45 by axis.", "Only its likeliest places were calculated, so a lower one may have been missed. Only the nearest neighbours are listed, so longer bonds may be left out. HSE06 often makes so wide a gap too narrow, by a few tenths of an eV or, in the widest, by over 2 eV, so levels may lie further from one edge or both than is given, and one just inside the true gap may be missed. The edges' error also passes into the formation energies of charged states, and of those with a shallow or localised carrier.", "The remaining notes are on the crystal's structure and ground state.", "A real form can lie above another if it is made at high pressure or temperature. DFT can also misrank two forms, as r²SCAN puts rutile above anatase, and hcp Co above bcc.", "The gap in r²SCAN is typically 20 to 30% too narrow, by our tests."], "caution": "Some of these results are doubtful; see the notes after them.", "values": {"host_band_gap_eV": 3.2, "stable_charges": [1, -1], "transition_levels": [{"charges": "+1/-1", "above_valence_band_eV": 2.02, "below_conduction_band_eV": 1.18}], "formation_energy_with_fermi_level_at_valence_band_top_eV": {"+1": -0.38, "-1": 3.67}, "formation_energy_with_fermi_level_in_mid_gap_eV": 1.23, "growth_for_these_energies": {"favours_the_defect": "most", "chemical_potentials_from_elements_at_0_K_eV": {"H": -0.71}, "in_equilibrium_with": ["H₂ gas at 1000 K and 1 bar"]}}, "structure": {"cell": {"a": 3.504, "b": 4.13, "c": 11.454}, "sites": [["Hf", "4i", 0, 0, 0.174], ["N", "4j", 0.5, 0, 0.2786], ["S", "2b", 0, 0.5, 0.5]], "relaxed_in": "r²SCAN", "starting_structure": "a calculated one from the Materials Project"}, "ground_state": {"method": "r²SCAN", "program": "our DFT code", "energy_above_hull_meV_per_atom": 44, "magnetic_order": "none"}, "notes_on_the_results": {"notes": ["Aligned by the mean electrostatic potential, HSE06's valence-band top lies 0.43 eV below r²SCAN's, and its conduction-band bottom 0.27 eV above r²SCAN's, whose gap is 2.51 eV with the supercell's settings. These values leave out spin–orbit coupling, which hardly changes the ground state's gap. Unless it is said below, a deep level stays put while those edges move, so its depth changes by that edge's shift.", "The level (+1/−1) takes more than one electron at once (negative U), and there the charge 0 lies 0.86 eV higher with its electron self-trapped (and its self-interaction taken out).", "At a charge of +1, it has 1 N at 1.05 Å. At a charge of −1, it has 2 Hf at 2.05 Å.", "These further numbers aren't settled. The distortion that traps the electron costs 0.55 eV, so that its light would peak at 2.34 eV.", "With the Fermi level at the valence-band top, the formation energy is 2.51 eV at a charge of 0. By these runs that charge is never stable.", "H₂ is taken as no richer than at 1000 K and 1 bar, and all else is at 0 K. Steam and hydrogen's other gaseous compounds are counted only as solids at 0 K, so in a crystal that hydrogen reduces easily the true formation energy is higher. With the Fermi level less than 0.38 eV above the valence-band top its energy is below zero, so it would form until it had pushed the Fermi level back.", "The remaining notes are on the crystal's structure and ground state.", "The crystal lies 44 meV per atom above another structure of this formula, one built by analogy with a form of Zr₂N₂S, in space group P6_3/mmc."]}, "run_times": {"this_property": ["Our DFT code, r²SCAN single point (5 atoms, 144 k-points): 6 s on 4 vCPUs (AMD EPYC).", "Our DFT code, HSE06 single point with band energies (5 atoms, 144 k-points, bands at 3 k-points): 44 s on 16 vCPUs (AMD EPYC).", "Our DFT code, r²SCAN single point with band energies (5 atoms, 243 k-points, bands at 4 k-points): 6 s on 4 vCPUs (AMD EPYC).", "Our DFT code, r²SCAN DFPT Γ-point phonons, permittivity and Born charges with their ground state (5 atoms, 200 k-points, further k-points of its own for the field's response): 25 s on 16 vCPUs (AMD EPYC).", "pydefect, finite-size charge corrections, 14 runs: 2 s each on 4 vCPUs (AMD EPYC), summing to 28 s.", "Its runs, timed or not, include those on the perfect crystal, and any on an element, but not those behind its hull of competing phases."]}}